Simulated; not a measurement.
{"formula": "CoSb2O6", "space_group": "P4_2/mnm", "property": "electric field gradients and quadrupole couplings", "method": {"name": "r²SCAN+U (U = 2.3 eV on Co)", "program": "dft", "known_error": "In our tests on 74 crystals, none a known magnet or with a U, 83 quadrupole couplings lay typically 10% from the measured ones, but small ones can be far off, and in four salts with nearly degenerate d orbitals Fe's Mössbauer splittings were mostly 1.6 to 3 times too large."}, "notes": ["The gradients are for atoms at rest. Vzz is the tensor's principal value of largest size. A coupling is the size of eQVzz/h, for the isotope's tabulated quadrupole moment Q (Stone, IAEA, INDC(NDS)-0833, 2021). A site's number counts its element's sites in the structure's order.", "Spin–orbit coupling is left out, which can move the gradients at and beside Sb. In our tests it moved some heavy elements' by next to nothing, and Bi's in Bi₂Se₃ by over half.", "The gradients are those of the magnetic state, whose order, uneven filling of the orbitals or slight distortion can give a site a gradient or an asymmetry that the structure's symmetry forbids. Where it makes a site's atoms differ, the largest is given. An NQR line leaves out the hyperfine field of that order, which would split it.", "The remaining notes are on the crystal's structure and ground state.", "In our tests on oxides, the gap in r²SCAN with a U missed measured ones by 0.5 eV on average, and was about as often too wide as too narrow.", "r²SCAN+U can choose the wrong magnetic order, or give one to a crystal that really has none."], "caution": "Some of these results are doubtful; see the notes after them.", "values": {"sites": {"Co": {"Vzz_1e21_V_per_m2": -11.4, "asymmetry": 0.05, "isotope": "59Co", "quadrupole_coupling_size_MHz": 116, "highest_NQR_line_MHz": 24.8}, "Sb": {"Vzz_1e21_V_per_m2": -4.03, "asymmetry": 0.42, "Vzz_axis": "along c", "isotope": "121Sb", "quadrupole_coupling_size_MHz": 52.9, "highest_NQR_line_MHz": 15.3}, "O1": {"Vzz_1e21_V_per_m2": -10.9, "asymmetry": 0.71, "isotope": "17O", "quadrupole_coupling_size_MHz": 6.78, "highest_NQR_line_MHz": 1.88}, "O2": {"Vzz_1e21_V_per_m2": -11.3, "asymmetry": 0.98, "isotope": "17O", "quadrupole_coupling_size_MHz": 7.02, "highest_NQR_line_MHz": 1.86}}}, "structure": {"cell": {"a": 4.671, "c": 9.327}, "sites": [["Co", "2a", 0, 0, 0], ["Sb", "4e", 0, 0, 0.3322], ["O", "4f", 0.3105, 0.3105, 0], ["O", "8j", 0.3011, 0.3011, 0.3266]], "relaxed_in": "r²SCAN+U (U = 2.3 eV on Co)", "starting_structure": "a measured one from the Crystallography Open Database"}, "ground_state": {"method": "r²SCAN+U", "program": "dft", "energy_above_hull_meV_per_atom": 0, "magnetic_order": "antiferromagnetic"}, "notes_on_the_results": {"notes": ["By Löwdin's projections, Sb's p orbital along the axis of Vzz holds 0.58 electrons, and the two across it 0.58 each on average. These counts move charge from anions to cations, so they compare only between sites with like neighbours, and to about 0.03 electron. So small an imbalance says little about the gradient.", "Where the asymmetry is near 1, Vzz's sign and axis say little.", "The remaining notes are on the crystal's structure and ground state.", "The electrons with a U may settle in several states, and this is the lowest that a search found in this cell."]}, "run_times": {"this_property": ["r²SCAN+U single point with electric field gradients (36 atoms, 96 k-points, spin-polarised): 88 s on 16 vCPUs (AMD EPYC).", "r²SCAN+U single point (36 atoms, 96 k-points, spin-polarised): 2.1 min on 16 vCPUs (Intel Xeon).", "Together these used 57 vCPU-minutes."]}}